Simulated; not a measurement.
{"formula": "CsTl2NbF8", "space_group": "P2/m", "property": "band gap", "method": {"name": "HSE06, without phonons or spin–orbit coupling, but for the values that name the coupling", "program": "dft", "known_error": "We have no test on such crystals, and in our tests on other compounds of early transition metals HSE06 was usually wider than the measured gap, mostly an edge of absorption, by 0.4 to 1.0 eV."}, "notes": ["The change that spin–orbit coupling makes to the gap is from HSE06 made self-consistent with it.", "In our tests on five halides of Tl or Pb, HSE06's gap with the coupling was 0.4 to 1.0 eV narrower than the measured one.", "Coordinates of k are in the reciprocal axes of the conventional cell."], "structure": {"cell": {"a": 4.873, "b": 8.423, "c": 6.614, "beta": 94.45}, "sites": [["Cs", "1a", 0, 0, 0], ["Tl", "2l", 0.5, 0.2313, 0.5], ["Nb", "1b", 0, 0.5, 0], ["F", "2m", 0.4858, 0, 0.7201], ["F", "2n", 0.3398, 0.5, 0.1598], ["F", "4o", 0.1221, 0.3367, 0.8268]], "relaxed_in": "r²SCAN", "starting_structure": "a calculated one from the Alexandria database"}, "values": {"band_gap_eV": 3.76, "gap_type": "indirect", "valence_top_at": "zone-boundary point k = (0.5, 0, −0.5)", "conduction_bottom_at": "zone-boundary point k = (0.5, 0, 0)", "least_direct_gap_eV": 3.81, "least_direct_gap_at": "zone-boundary point k = (0.5, 0, 0)", "band_gap_with_spin_orbit_eV": 3.77, "least_direct_gap_with_spin_orbit_eV": 3.81}, "ground_state": {"method": "r²SCAN", "program": "dft", "energy_above_hull_meV_per_atom": 80, "band_gap_eV": 2.99, "band_gap_with_spin_orbit_eV": 3.01, "magnetic_order": "none"}, "run_times": {"this_property": ["HSE06 single point with band energies, 2 runs (12 atoms): 6 s (12 k-points, bands at 2 k-points) and 16 s (45 k-points, bands at 10 k-points) on 16 vCPUs.", "HSE06+SOC single point with band energies (12 atoms, 12 k-points, bands at 2 k-points): 2.4 min on 16 vCPUs (Intel Xeon).", "Together these used 43 vCPU-minutes."]}}